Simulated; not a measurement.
{"formula": "Ca3AgSn3Bi2", "space_group": "P-62m", "property": "electric field gradients and quadrupole couplings", "method": {"name": "r²SCAN+rVV10", "program": "dft", "known_error": "In our tests on 74 crystals, 83 quadrupole couplings of various elements lay typically 10% from the measured ones, and within 25% four times in five, though small ones can be far off."}, "notes": ["The gradients are for atoms at rest. Vzz is the tensor's principal value of largest size. A coupling is the size of eQVzz/h, for the isotope's tabulated quadrupole moment Q (Stone, IAEA, INDC(NDS)-0833, 2021, and for Bi arXiv:2503.19488). The gradients are calculated with harder PAW data than usual, which can change the gradients at elements other than Bi by about a tenth.", "Spin–orbit coupling is left out, which can move the gradients at and beside Sn and Bi. In our tests it moved some heavy elements' by next to nothing, and Bi's in Bi₂Se₃ by over half."], "caution": "Some of these results are doubtful; see the notes after them.", "values": {"sites": {"Ca": {"Vzz_1e21_V_per_m2": 0.34, "asymmetry": 0.89, "isotope": "43Ca", "quadrupole_coupling_size_MHz": 0.334, "highest_NQR_line_MHz": 0.065}, "Ag": {"Vzz_1e21_V_per_m2": -3.74, "asymmetry": 0.0}, "Sn": {"Vzz_1e21_V_per_m2": -12.3, "asymmetry": 0.73}, "Bi": {"Vzz_1e21_V_per_m2": -63.6, "asymmetry": 0.0, "Vzz_axis": "along c", "isotope": "209Bi", "quadrupole_coupling_size_MHz": 649, "highest_NQR_line_MHz": 108}}}, "structure": {"cell": {"a": 8.14, "c": 4.416}, "sites": [["Ca", "3f", 0.3915, 0, 0], ["Ag", "1a", 0, 0, 0], ["Sn", "3g", 0.7685, 0, 0.5], ["Bi", "2d", "1/3", "2/3", 0.5]], "relaxed_in": "r²SCAN+rVV10", "starting_structure": "a calculated one from the Alexandria database"}, "ground_state": {"method": "r²SCAN+rVV10", "program": "dft", "energy_above_hull_meV_per_atom": 64, "magnetic_order": "none"}, "notes_on_the_results": {"notes": ["By Löwdin's projections, Bi's p orbital along the axis of Vzz holds 1.45 electrons, and the two across it 1.12 each on average. These counts move charge from anions to cations, so they compare only between sites with like neighbours, and to about 0.03 electron. In our tests such counts followed large changes of a gradient, but not always those of about 10%.", "At Ca, Ag and Sn, a coarser mesh of k-points may change the gradient by up to a quarter, or by 0.04 × 10²¹ V/m² where it is small.", "Where the asymmetry is near 1, Vzz's sign and axis say little."]}, "run_times": {"this_property": ["r²SCAN+rVV10 single point with electric field gradients, 2 runs (9 atoms, 800 eV cutoff): 34 s (960 k-points) and 93 s (1,900 k-points) on 16 vCPUs (AMD EPYC).", "r²SCAN+rVV10 single point (9 atoms, 396 k-points): 67 s on 4 vCPUs (Intel Xeon).", "Together these used 38 vCPU-minutes."]}}